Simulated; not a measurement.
{"formula": "Mg2RhGeSi", "space_group": "C2/m", "property": "relaxed structure and formation energy", "method": {"name": "r²SCAN", "program": "dft", "known_error": "On alloys and other crystals with few anions or none in our tests, it missed measured formation enthalpies by 0.05 eV per atom and volumes by 1.5% on average. Its competing phases and elements may have used any of our builds. Put on one zero, their energies agreed within 0.13 meV per atom in nine of ten, but about one magnetic run in fifty ended in another state."}, "notes": ["A learned potential took the relaxation's first steps, and DFT finished it. No distortion of lower symmetry was looked for, except any that an order of spins or orbitals brings, so the crystal may be unstable against one.", "The hull is built from a list of measured and predicted phases of these elements, in the same method. Most of those were relaxed by a learned potential and then loosely by DFT, which in a few left the potential's cell as it was.", "In our tests the cohesive energies of 22 transition metals missed by 0.4 eV per atom on average, and a compound carries its elements' errors in proportion.", "The states at the Fermi level are averaged over about 0.1 eV.", "A label such as Mg1 counts that element's sites, in the structure's order.", "Our list of phases has no other structure of this formula, so none was compared."], "structure": {"cell": {"a": 9.854, "b": 4.044, "c": 9.63, "beta": 117.32}, "sites": [["Mg", "4i", 0.0019, 0, 0.1743], ["Mg", "4i", 0.1899, 0, 0.6146], ["Rh", "4i", 0.2702, 0, 0.1305], ["Ge", "4i", 0.4782, 0, 0.618], ["Si", "4i", 0.3636, 0, 0.9419]], "relaxed_in": "r²SCAN", "before_relaxation": {"source": "a calculated one from the Open Quantum Materials Database", "space_group": "C2/m", "cell": {"a": 9.889, "b": 4.074, "c": 9.666, "beta": 117.08}, "sites": [["Mg", "4i", 0.0013, 0, 0.173], ["Mg", "4i", 0.1911, 0, 0.6145], ["Rh", "4i", 0.2703, 0, 0.1323], ["Ge", "4i", 0.4772, 0, 0.6184], ["Si", "4i", 0.3642, 0, 0.9418]]}}, "values": {"formation_energy_eV_per_atom": -0.519, "energy_above_hull_meV_per_atom": 34, "cohesive_energy_eV_per_atom": 4.0, "band_gap_eV": 0.0, "states_at_fermi_level_per_eV_per_atom": 0.26, "unenhanced_sommerfeld_coefficient_mJ_per_K2_per_mol_of_atoms": 0.6, "density_g_per_cm3": 4.91, "volume_Å3_per_atom": 17.05, "magnetic_order": "none", "dimensions_of_bonding": 3, "is_polar": false, "nearest_neighbours_Å": {"Rh–Si": 2.34, "Ge–Ge": 2.5, "Mg–Ge": 2.79, "Mg–Si": 2.81}, "neighbours": {"Mg1": "2 Ge at 2.79 Å, 5 Si (2 at 2.86, 2 at 2.91 and 1 at 3.24 Å), 4 Rh (1 at 2.86 and 3 at 2.93 Å) and 4 Mg (1 at 3.34, 1 at 3.35 and 2 at 3.43 Å)", "Mg2": "1 Si at 2.81 Å, 5 Ge (1 at 2.83, 2 at 2.91 and 2 at 2.92 Å), 2 Rh at 3.06 Å and 6 Mg at 3.35 to 3.57 Å", "Rh": "3 Si (2 at 2.34 and 1 at 2.38 Å), 1 Ge at 2.55 Å, 6 Mg (1 at 2.86, 3 at 2.93 and 2 at 3.06 Å) and 2 Rh at 3.11 Å", "Ge": "1 Ge at 2.50 Å, 1 Rh at 2.55 Å and 7 Mg at 2.79 to 2.92 Å", "Si": "3 Rh (2 at 2.34 and 1 at 2.38 Å), 1 Si at 2.39 Å and 5 Mg (1 at 2.81, 2 at 2.86 and 2 at 2.91 Å) [1 more Mg at 3.24 Å]"}, "shortest_distances_of_other_pairs_Å": {"Ge–Si": 3.77}, "lowest_mixture_of_other_formulas": [{"formula": "MgRhSi", "space_group": "Pnma", "share_of_atoms": 0.6, "formation_energy_eV_per_atom": -0.745, "structure_is_from": "OQMD"}, {"formula": "Mg2Ge", "space_group": "Fm-3m", "share_of_atoms": 0.3, "formation_energy_eV_per_atom": -0.351, "structure_is_from": "the Materials Project"}, {"formula": "Ge", "share_of_atoms": 0.1}], "energy_above_that_mixture_meV_per_atom": 34}, "notes_on_the_results": {"notes": ["The formation energy is relative to hcp Mg, fcc Rh, diamond Ge and diamond Si.", "No moments survive from a start with parallel spins."]}, "run_times": {"relaxation_and_ground_state": ["The learned potential PET-MAD, first guess at the structure, which DFT may not use (10 atoms): 13 s on 4 vCPUs (AMD EPYC).", "r²SCAN single point, 2 runs (10 atoms): 9 s (240 k-points, light settings) and 14 s (64 k-points, spin-polarised) on 4 vCPUs (AMD EPYC).", "r²SCAN single point, 2 runs (10 atoms): 8 s (540 k-points) and 8 s (240 k-points, spin-polarised, light settings) on 16 vCPUs (AMD EPYC).", "r²SCAN relaxation, 2 runs (10 atoms): 15 s (240 k-points, 6 steps) and 19 s (540 k-points, 5 steps) on 16 vCPUs (AMD EPYC).", "r²SCAN single point with band energies (10 atoms, 288 k-points, bands at 346 k-points): 11 s on 16 vCPUs (AMD EPYC).", "Together these used 19 vCPU-minutes."]}}